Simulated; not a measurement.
{"formula": "NiCuSn2", "space_group": "P2_1/m", "property": "Bader charges", "method": {"name": "r²SCAN, with Bader's analysis of the density", "program": "our DFT code", "known_error": "In our tests on over 100 crystals, our DFT code's and VASP's mean charges of an element differed by 0.01 e in the median, and by about 0.3 e at most, in perchlorates, where our DFT code's match a calculation with all the electrons."}, "notes": ["A Bader charge is not an oxidation state: in a salt it's usually smaller, and in an alloy it also counts how the atoms share the space.", "Our own script averages the atoms' charges, and gives any maximum of the density on a bond between two like atoms of a non-metal or metalloid to those atoms.", "Electrons between the atoms, as in an electride, count as an atom's unless the density has a maximum there.", "The values leave out spin–orbit coupling.", "The remaining notes are on the crystal's structure and ground state.", "r²SCAN puts grey tin, the reference for Sn, about 0.1 eV per atom too far below white tin, the metal (against the real difference in Mehl et al., arXiv:2010.07168). So a metal's formation energy can be about 0.1 eV too high for each Sn atom, as our fit to measured intermetallics also finds, with a wide scatter. That changes its energy above the hull only where elemental Sn is a competing phase."], "caution": "The crystal's structure or ground state is in some doubt; see the notes after the results.", "values": {"mean_charges_e": {"Ni": -0.45, "Cu": -0.22, "Sn": 0.34}, "mean_basin_volumes_Å3": {"Ni": 14.1, "Cu": 13.8, "Sn": 20.1}}, "structure": {"cell": {"a": 5.087, "b": 4.014, "c": 7.147, "beta": 110.87}, "sites": [["Ni", "2e", 0.1437, 0.25, 0.2928], ["Cu", "2e", 0.1726, 0.25, 0.7843], ["Sn", "2e", 0.7045, 0.25, 0.4341], ["Sn", "2e", 0.7338, 0.25, 0.9242]], "relaxed_in": "r²SCAN", "starting_structure": "a calculated one from the Alexandria database"}, "ground_state": {"method": "r²SCAN", "program": "our DFT code", "energy_above_hull_meV_per_atom": 106, "magnetic_order": "none"}, "notes_on_the_results": {"notes": ["The remaining notes are on the crystal's structure and ground state.", "Another structure of this formula, one built by analogy with a form of NiAuSn₂, in space group P-3m1, lies 95 meV per atom below the crystal."]}, "run_times": {"this_property": ["Our DFT code, r²SCAN single point with Bader charges (8 atoms, 648 k-points): 24 s on 16 vCPUs (Intel Xeon)."]}}